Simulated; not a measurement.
{"formula": "RbTl2RuF6", "space_group": "Pmmn", "property": "a calculation that gave no result", "of": {"calculation": "a Mössbauer calculation", "settings": {"element": "Ru"}}, "method": {"name": "a Mössbauer calculation, for the crystal as relaxed in r²SCAN", "program": "dft"}, "notes": ["The remaining notes are on the crystal's structure and ground state.", "The magnetic orders were compared without spin–orbit coupling, which is strong on Ru, and can change which is lowest.", "r²SCAN can choose the wrong magnetic order, or give one to a crystal that really has none."], "caution": "The crystal's structure or ground state is in some doubt; see the notes after the results.", "structure": {"origin_choice": 2, "cell": {"a": 6.025, "b": 9.088, "c": 7.319}, "sites": [["Rb", "2a", 0.25, 0.25, 0.1826], ["Tl", "4e", 0.25, 0.0419, 0.6817], ["Ru", "2b", 0.25, 0.75, 0.309], ["F", "4e", 0.25, 0.5313, 0.3167], ["F", "4f", 0.4996, 0.25, 0.5056], ["F", "4f", 0.5042, 0.25, 0.8748]], "relaxed_in": "r²SCAN", "starting_structure": "a calculated one from the Alexandria database"}, "ground_state": {"method": "r²SCAN", "program": "dft", "energy_above_hull_meV_per_atom": 45, "magnetic_order": "antiferromagnetic", "kind_of_order_is_decided_in_this_method": false}, "notes_on_the_results": {"notes": ["The electrons settled in another state when they were calculated again.", "The remaining notes are on the crystal's structure and ground state.", "The magnetic order is undecided, since the lowest states are too close to rank with confidence.", "The gap depends on the order: in r²SCAN and on the same k-points, another state, with a net moment of 1.0 μB per formula unit, has a gap that is 0.06 eV narrower.", "Without a U, the gap in r²SCAN of a compound with moments on an open d shell can be several times too narrow."]}, "run_times": {"this_calculation": ["r²SCAN single point with electric field gradients (20 atoms, 96 k-points, spin-polarised): 38 s on 16 vCPUs (Intel Xeon)."]}}